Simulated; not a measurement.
{"formula": "BaSi2O5", "space_group": "Pnma", "property": "relaxed structure and ground state", "method": {"name": "HSEsol", "program": "dft", "in_general": "The crystal is relaxed with density functional theory in a plane-wave PAW code, using HSEsol, a hybrid of PBEsol with a quarter of exact exchange at short range, with spin. DFT starts from a learned potential's guess (PET-MAD or PET-OMat) where that lies near the starting structure, and from the starting structure too where the guess goes far. A few collinear magnetic orders are tried wherever a moment survives, and the relaxation keeps the starting symmetry unless such an order lowers it. All this is at 0 K, for perfectly ordered crystals, without zero-point energy, spin–orbit coupling, a Hubbard U or long-range dispersion forces. Here r²SCAN relaxes each crystal first and searches its magnetic orders. HSEsol then relaxes it again on a coarser k-mesh, and its energy is corrected to the usual mesh by the change that r²SCAN shows between the two. In HSE06, where we tested it, that leaves an error of about 2 meV per atom in an insulator, and up to 20 in a metal. Where both functionals give a crystal no moments and a gap of over 0.15 eV, and r²SCAN shows that the coarser mesh displaces its structure, that is corrected in the same way.", "caveats": ["HSEsol keeps HSE06's screening length, which HSE06's authors chose partly by its agreement with 13 solids' measured band gaps, and this crystal may have been among them."]}, "values": {"volume_Å3_per_atom": 14.79, "density_g_per_cm3": 3.84, "formation_energy_eV_per_atom": -3.125, "band_gap_eV": 6.59, "least_direct_gap_eV": 6.75, "magnetic_order": "none"}, "structure": {"cell": {"a": 13.425, "b": 7.646, "c": 4.61}, "sites": [["Ba", "4c", 0.0435, 0.25, 0.2143], ["Si", "8d", 0.1828, 0.5474, 0.6392], ["O", "4c", 0.34, 0.25, 0.05], ["O", "8d", 0.0856, 0.0391, 0.7636], ["O", "8d", 0.2184, 0.0532, 0.345]], "relaxed_in": "HSEsol", "starting_structure": "a measured one from the Crystallography Open Database", "before_relaxation": {"space_group": "Pnma", "cell": {"a": 13.53, "b": 7.69, "c": 4.63}, "sites": [["Ba", "4c", 0.045, 0.25, 0.213], ["Si", "8d", 0.183, 0.55, 0.637], ["O", "4c", 0.348, 0.25, 0.02], ["O", "8d", 0.084, 0.03, 0.772], ["O", "8d", 0.22, 0.06, 0.354]]}}, "measured": ["Measured at an unlisted temperature: a = 13.530 Å, b = 7.690 Å and c = 4.630 Å (Douglass, American Mineralogist 43, 517, 1958; COD 9000082). The relaxed volume is 1.8% smaller. In the measured cell, the relaxed fractional coordinates put every atom within 0.18 Å of its measured place."], "notes_on_the_results": {"notes": ["Relaxed BaSi₂O₅: space group Pnma, 32 atoms in the primitive cell, 14.79 Å³ per atom, 3.84 g/cm³", "Neighbours: Ba has 9 O at 2.69 to 3.05 Å. Si has 4 O (1 at 1.57 and 3 at 1.63 Å) [SiO₄ tetrahedron, angles 105 to 118°]. O1 has 2 Si at 1.63 Å (143° apart) and 1 Ba at 2.94 Å. O2 has 1 Si at 1.57 Å and 3 Ba (1 at 2.69, 1 at 2.81 and 1 at 3.05 Å). O3 has 2 Si at 1.63 Å (135° apart) and 1 Ba at 2.85 Å. The shortest Si–Si distance is 3.01 Å and Ba–Si 3.48 Å.", "DFT ends in this structure both from the starting structure and from a learned potential's guess. Those two relaxations were in r²SCAN, from whose result HSEsol went on.", "Formation energy: −3.125 eV per atom, from bcc Ba (space group Im-3m), Si (space group Fd-3m) and O₂ molecules.", "Magnetism: no moments.", "r²SCAN had relaxed the crystal to 15.11 Å³ per atom.", "Band gap (HSEsol): 6.59 eV, indirect, from the zone-boundary point k = (0, 0.5, 0) to Γ. The least direct gap is 6.75 eV, at Γ. On this structure r²SCAN's gap is 5.57 eV, and its least direct gap is 5.73 eV. Here k is in the reciprocal axes of the conventional cell."]}, "run_times": {"this_calculation": ["The learned potential PET-MAD, first guess at the structure, which DFT may not use (32 atoms): 14 s on 4 vCPUs (AMD EPYC).", "r²SCAN single point, 3 runs (32 atoms): from 10 s (6 k-points) to 29 s (24 k-points, spin-polarised) on 4 vCPUs (AMD EPYC), summing to 60 s.", "r²SCAN single point, 2 runs (32 atoms): 8 s (108 k-points) and 11 s (120 k-points) on 16 vCPUs (AMD EPYC).", "r²SCAN relaxation, 2 runs (32 atoms, 6 steps): 7 s (24 k-points) and 12 s (12 k-points) on 16 vCPUs (AMD EPYC).", "HSEsol relaxation (32 atoms, 6 k-points, 9 steps): 12 min on 16 vCPUs (Intel Xeon).", "r²SCAN single point with band energies (32 atoms, 24 k-points, bands at 45 k-points): 14 s on 16 vCPUs (AMD EPYC).", "r²SCAN single point with band energies (32 atoms, 24 k-points, bands at 8 k-points): 20 s on 4 vCPUs (AMD EPYC).", "HSEsol single point with band energies (32 atoms, 18 k-points, bands at 1 k-point): 80 s on 16 vCPUs (AMD EPYC).", "Together these used 3.9 vCPU-hours."]}}